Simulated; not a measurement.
{"formula": "La2Pd4Ga3Bi", "space_group": "P-4m2", "property": "plasma frequency and Fermi velocity", "method": {"name": "r²SCAN", "program": "The DFT code and BoltzTraP2 26.3.1", "known_error": "In our tests on 28 metals, its plasma frequencies missed the measured ones by 13% in the median and were mostly too high, most of all in the magnets Fe and FeSn, at 1.7 and 2.6 times the measured."}, "notes": ["BoltzTraP2 interpolated the bands from 252 irreducible k-points. The sums over the Fermi surface are at 300 K, without spin–orbit coupling. The plasma frequency is Drude's, unscreened. All electrons are taken to have one mean free path λ, which isn't calculated. Correlations that make electrons heavier are left out."], "values": {"plasma_frequency_eV": 3.79, "rms_fermi_velocity_1e5_m_per_s": 4.52, "resistivity_times_mean_free_path_1e-16_ohm_m2": 16.7, "lowest_plasma_frequency_eV": 2.08, "highest_plasma_frequency_eV": 4.4, "resistivity_times_mean_free_path_along_best_axis_1e-16_ohm_m2": 12.5, "resistivity_times_mean_free_path_along_worst_axis_1e-16_ohm_m2": 50.0}, "structure": {"cell": {"a": 4.484, "c": 10.409}, "sites": [["La", "2g", 0, 0.5, 0.2387], ["Pd", "1a", 0, 0, 0], ["Pd", "1b", 0.5, 0.5, 0], ["Pd", "2g", 0, 0.5, 0.6507], ["Ga", "1c", 0.5, 0.5, 0.5], ["Ga", "2g", 0, 0.5, 0.8877], ["Bi", "1d", 0, 0, 0.5]], "relaxed_in": "r²SCAN", "starting_structure": "a calculated one from the Alexandria database"}, "ground_state": {"method": "r²SCAN", "program": "dft", "energy_above_hull_meV_per_atom": 111, "magnetic_order": "none"}, "notes_on_the_results": {"notes": ["The plasma frequency is 4.40 eV in the ab plane and 2.08 along c, with a root mean square of 3.79. On their own k-mesh, these sums have 0.56 states per eV and atom at the Fermi level.", "The resistivity times λ is 12.5 × 10⁻¹⁶ Ω m² in the ab plane and 50.0 along c, with a harmonic mean of 16.7."]}, "run_times": {"this_property": ["r²SCAN single point with band energies (10 atoms, 216 k-points, bands at 50 k-points): 33 s on 4 vCPUs (Intel Xeon).", "r²SCAN single point with band energies, 4 runs (10 atoms, 216 k-points): from 24 s (bands at 105 k-points) to 38 s (bands at 320 k-points) on 16 vCPUs, summing to 1.9 min.", "BoltzTraP2, band interpolation and Boltzmann transport, 3 runs (10 atoms): from 4 s (8 bands, 50 irreducible k-points) to 7 s (7 bands, 252 irreducible k-points) on 4 vCPUs (AMD EPYC), summing to 15 s.", "Together these used 34 vCPU-minutes."]}}